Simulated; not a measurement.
{"series": "MoO(Cp)* → MoO* + (Cp)* (Cp is cyclopentadienyl, C5H5), on the clean faces of conductors", "what_changes": "the face", "about": "These values are gathered from the members' own records, and the series may have further members that aren't given here. A pair of members is compared in the methods that have both. The methods disagree on it if two put it in opposite orders, each by more than any stated margin, and it's otherwise too close to tell if one is within that margin. Signs are counted likewise. A percentage is null where the mean size is within the margin. Agreement between methods doesn't show that they're right.", "quantities": [{"quantity": "the reaction's energy, in eV", "methods_and_checks": ["Plane-wave PAW DFT. rev-vdW-DF2 made the structures and vibrations, from starts that learned potentials proposed, and r²SCAN+rVV10, optB88-vdW and RPBE are single points on those structures. optB88-vdW is close kin to rev-vdW-DF2, so their agreement shows little, and RPBE has no dispersion, so it binds large fragments too weakly. A star marks what is adsorbed. Each fragment is alone in its cell on a clean face, where a film that grows is crowded and rough. Energies are electronic, with no zero-point energy unless they say so. Against 9 binding energies of H, O and small molecules on Ru, Rh and Ir, derived from measurements, the mean absolute error was 0.33 eV (29% of the mean size) in rev-vdW-DF2, 0.49 (43%) in r²SCAN+rVV10, 0.33 (29%) in optB88-vdW and 0.29 (25%) in RPBE. In rev-vdW-DF2, all of them were too strong. RPBE's error is mostly that of NH₃ and two alkanes, which it binds too weakly or not at all. In rev-vdW-DF2, 7 differences between them of over 0.2 eV (0.61 on average) were 25% off, and 100% had the right sign. So rev-vdW-DF2 missed our pass mark (0.2 eV and 25%, with differences under 50% off and 85% right in sign). Trends between faces are barely tested. No measured case had a halogen, a precursor or a large ligand, or was on Mo or a compound. In all 26 whole reactions that were checked against tabulated enthalpies (of metal halides, carbonyls and RuO₄), all four methods put the way from the gaseous precursor to the film too far uphill, by a mean 1.6 to 1.9 eV a molecule (47% to 57% of the mean size). Their spread doesn't show this error, and how it's shared among the steps is unknown."], "members": [{"member": "Mo(110)", "rev-vdW-DF2": 0.32, "r²SCAN+rVV10": 0.33, "optB88-vdW": 0.35, "RPBE": 0.35}, {"member": "Mo(111)", "rev-vdW-DF2": 0.03, "r²SCAN+rVV10": 0.06, "optB88-vdW": -0.08, "RPBE": -0.23}, {"member": "Mo(321)", "note": "MoO(Cp)* has a ring that lies on the slab, and holds its Mo by only one carbon, so it's well on the way to splitting.", "rev-vdW-DF2": -0.37, "r²SCAN+rVV10": -0.42, "optB88-vdW": -0.46, "RPBE": -0.71}], "agreement": {"margin": 0.05, "all methods but RPBE": {"on_each_member's_sign": {"agree": 2, "disagree": 1}, "on_each_pair's_order": {"agree": 3, "disagree": 0}}, "all methods": {"on_each_member's_sign": {"agree": 2, "disagree": 1}, "on_each_pair's_order": {"agree": 3, "disagree": 0}}, "r²SCAN+rVV10 against rev-vdW-DF2": {"on_each_member's_sign": {"agree": 2, "disagree": 0, "too_close_to_tell": 1}, "on_each_pair's_order": {"agree": 3, "disagree": 0}, "mean_difference": -0.00333, "mean_absolute_difference_as_percent_of_the_mean_size": 12.5, "mean_absolute_difference_in_changes_between_members_as_percent_of_their_mean_size": 11.6}, "optB88-vdW against rev-vdW-DF2": {"on_each_member's_sign": {"agree": 2, "disagree": 0, "too_close_to_tell": 1}, "on_each_pair's_order": {"agree": 3, "disagree": 0}, "mean_difference": -0.0567, "mean_absolute_difference_as_percent_of_the_mean_size": 31.9, "mean_absolute_difference_in_changes_between_members_as_percent_of_their_mean_size": 20.3}, "RPBE against rev-vdW-DF2": {"on_each_member's_sign": {"agree": 2, "disagree": 0, "too_close_to_tell": 1}, "on_each_pair's_order": {"agree": 3, "disagree": 0}, "mean_difference": -0.19, "mean_absolute_difference_as_percent_of_the_mean_size": 87.5, "mean_absolute_difference_in_changes_between_members_as_percent_of_their_mean_size": 53.6}}}, {"quantity": "the barrier, as the rise from the reactants to the highest of them, the top and the products, in eV", "methods_and_checks": ["Plane-wave PAW DFT. rev-vdW-DF2 made the structures and vibrations, from starts that learned potentials proposed, and r²SCAN+rVV10, optB88-vdW and RPBE are single points on those structures. optB88-vdW is close kin to rev-vdW-DF2, so their agreement shows little, and RPBE has no dispersion, so it binds large fragments too weakly. A star marks what is adsorbed. Each fragment is alone in its cell on a clean face, where a film that grows is crowded and rough. Energies are electronic, with no zero-point energy unless they say so. Against 15 barriers of small molecules on Ru, Rh, Ir and NiAl, derived from measurements (three are those of functionals that match molecular beams, one of them RPBE), the mean absolute error was 0.41 eV (46% of the mean size) in rev-vdW-DF2, 0.50 (55%) in r²SCAN+rVV10, 0.35 (39%) in optB88-vdW and 0.16 (18%) in RPBE. On average rev-vdW-DF2 put the 7 from the gas 0.56 eV (77%) too low, the 5 splittings on the surface 0.29 eV (31%) too low and the 3 recombinations 0.28 eV (22%) too high. In rev-vdW-DF2, 29 differences between them of over 0.2 eV (0.87 on average) were 58% off, and 86% had the right sign. So rev-vdW-DF2 missed our pass mark (0.2 eV and 25%, with differences under 50% off and 85% right in sign). RPBE met it. Trends between faces are barely tested. No measured case had a halogen, a precursor or a large ligand, or was on Mo or a silicide. In all 26 whole reactions that were checked against tabulated enthalpies (of metal halides, carbonyls and RuO₄), all four methods put the way from the gaseous precursor to the film too far uphill, by a mean 1.6 to 1.9 eV a molecule (47% to 57% of the mean size). Their spread doesn't show this error, and how it's shared among the steps is unknown."], "members": [{"member": "Mo(110)", "rev-vdW-DF2": 0.87, "r²SCAN+rVV10": 0.96, "optB88-vdW": 0.88, "RPBE": 0.95}, {"member": "Mo(111)", "rev-vdW-DF2": 0.56, "r²SCAN+rVV10": 0.56, "optB88-vdW": 0.5, "RPBE": 0.51}, {"member": "Mo(321)", "note": "MoO(Cp)* has a ring that lies on the slab, and holds its Mo by only one carbon, so it's well on the way to splitting.", "rev-vdW-DF2": 0.45, "r²SCAN+rVV10": 0.44, "optB88-vdW": 0.42, "RPBE": 0.3}], "agreement": {"margin": 0.05, "all methods but RPBE": {"on_each_member's_sign": {"agree": 3, "disagree": 0}, "on_each_pair's_order": {"agree": 3, "disagree": 0}}, "all methods": {"on_each_member's_sign": {"agree": 3, "disagree": 0}, "on_each_pair's_order": {"agree": 3, "disagree": 0}}, "r²SCAN+rVV10 against rev-vdW-DF2": {"on_each_member's_sign": {"agree": 3, "disagree": 0}, "on_each_pair's_order": {"agree": 3, "disagree": 0}, "mean_difference": 0.0267, "mean_absolute_difference_as_percent_of_the_mean_size": 5.3, "mean_absolute_difference_in_changes_between_members_as_percent_of_their_mean_size": 23.8}, "optB88-vdW against rev-vdW-DF2": {"on_each_member's_sign": {"agree": 3, "disagree": 0}, "on_each_pair's_order": {"agree": 3, "disagree": 0}, "mean_difference": -0.0267, "mean_absolute_difference_as_percent_of_the_mean_size": 5.3, "mean_absolute_difference_in_changes_between_members_as_percent_of_their_mean_size": 16.7}, "RPBE against rev-vdW-DF2": {"on_each_member's_sign": {"agree": 3, "disagree": 0}, "on_each_pair's_order": {"agree": 3, "disagree": 0}, "mean_difference": -0.04, "mean_absolute_difference_as_percent_of_the_mean_size": 14.9, "mean_absolute_difference_in_changes_between_members_as_percent_of_their_mean_size": 54.8}}}]}